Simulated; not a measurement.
{"formula": "YFeO3", "space_group": "Pnma", "property": "the electronic and static permittivities, Born charges and optical vibrations at Γ", "method": {"name": "the dielectric response, starting from the crystal as relaxed in r²SCAN+D4", "program": "our DFT code", "run_in": "PBEsol+U", "as_run": ["Perturbation theory here doesn't take r²SCAN+D4 with spin, so the crystal was relaxed again in PBEsol+U, with a U of 3.5 eV on Fe. Its cell is then 0.1% larger, and its gap on the k-mesh is 2.04 eV."], "in_general": "Perturbation theory gives the electronic permittivity and Born charges, without dispersion corrections. Where it can't take the ground state's functional, the crystal is relaxed in another. Harmonic vibrations give the ions' part. Against measurements, r²SCAN's electronic permittivity was typically 5% off (HSE06's 2%), at worst 31% high or 66% low, and the top frequency 3%. Across 120 crystals, r²SCAN's static permittivity was typically 4% off below 20, and 21% above. Our DFT code gives the electrons' response and force constants. A repeat uses VASP. Our own scripts take slopes where VASP gives only forces or Berry phases, impose symmetry and sum rules, find the modes, and apply Gonze and Lee's formulas.", "caveats": ["In our tests on other crystals, without a U, PBEsol's electronic permittivity was typically 10% above measurement, and more at narrow gaps."]}, "notes": ["Our DFT code calculated the response to a field and the vibrations at Γ by perturbation theory in PBEsol+U, for the relaxed crystal, in its magnetic order."], "structure": {"cell": {"a": 5.591, "b": 7.583, "c": 5.258}, "sites": [["Y", "4c", 0.0702, 0.25, 0.4809], ["Fe", "4a", 0, 0, 0], ["O", "4c", 0.4606, 0.25, 0.6114], ["O", "8d", 0.1953, 0.5572, 0.6925]], "relaxed_in": "r²SCAN+D4", "starting_structure": "a measured one from the Crystallography Open Database"}, "values": {"electronic_permittivity": 6.41, "static_permittivity": 27.5, "refractive_index": 2.532, "birefringence": 0.08, "lowest_optical_vibration_at_Γ_in_cm⁻¹": 91, "highest_vibration_at_Γ_without_the_longitudinal_shift_in_cm⁻¹": 622, "highest_vibration_at_Γ_with_the_longitudinal_shift_in_cm⁻¹": 627}, "notes_on_the_results": {"notes": ["Perturbation theory here doesn't take r²SCAN+D4 with spin, so the crystal was relaxed again in PBEsol+U, with a U of 3.5 eV on Fe. Its cell is then 0.1% larger, and its gap on the k-mesh is 2.04 eV. In our tests on other crystals, without a U, PBEsol's electronic permittivity was typically 10% above measurement, and more at narrow gaps.", "Electronic permittivity ε∞, with the ions held: 6.65 along a, 6.24 along b and 6.35 along c, with a mean of 6.41. Well below the gap and above the vibrations, the mean gives a refractive index of 2.532, and the birefringence is 0.080.", "Born charges in e, as means over directions: Y +3.85, Fe +4.07, O1 −2.65 (principal values −3.27, −2.77 and −1.92), O2 −2.63 (principal values −3.44, −2.34 and −2.12).", "Static permittivity, with the ions free and the cell held: 25.9 along a, 29.1 along b and 27.6 along c, with a mean of 27.5. Of the 21.1 that the ions add to the mean, 3.10 comes from the vibration at 310 cm⁻¹ (kinetic energy 53% Fe and 45% O), 2.85 from that at 246 cm⁻¹ (66% Fe and 31% O) and 2.37 from that at 234 cm⁻¹ (55% O, 35% Fe and 10% Y). The lowest vibration that adds 0.1 or more is at 135 cm⁻¹ (63% Y and 32% Fe), and adds 0.10. The polar vibrations' mean frequency, weighted by what each adds and taken over inverse squares, is 231 cm⁻¹.", "Optical vibrations at Γ, without the longitudinal shift, run from 91 to 622 cm⁻¹, and number 57. The lowest one's kinetic energy is 59% Y, 24% O and 17% Fe, and the highest one's 100% O. With the field that a long polar wave brings, the highest frequency in any direction is 627 cm⁻¹, and that vibration's kinetic energy is 79% O and 13% Fe."]}, "run_times": {"this_calculation": ["Our DFT code, PBEsol+U single point (20 atoms, 54 k-points, spin-polarised): 13 s on 4 vCPUs (AMD EPYC).", "Our DFT code, PBEsol+U single point (20 atoms, 180 k-points, spin-polarised): 27 s on 16 vCPUs (Intel Xeon).", "Our DFT code, PBEsol+U relaxation (20 atoms, 54 k-points, spin-polarised, 6 steps): 39 s on 16 vCPUs (AMD EPYC).", "Our DFT code, PBEsol+U single point with band energies, 2 runs (20 atoms, 180 k-points, spin-polarised): 13 s (bands at 5 k-points) and 38 s (bands at 102 k-points) on 16 vCPUs.", "Our DFT code, PBEsol+U DFPT Γ-point phonons, permittivity and Born charges with their ground state (20 atoms, 72 k-points, 288-point k-mesh for the field's response in a reduced basis, spin-polarised): 15 min on 16 vCPUs (AMD EPYC).", "Together these used 4.6 vCPU-hours."]}}